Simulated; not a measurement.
{"formula": "C6H4N2O5", "space_group": "P2_12_12_1", "property": "orbital make-up of the electronic states", "method": {"name": "r²SCAN+rVV10, with Löwdin's projections of the states", "program": "our DFT code", "known_error": "In our tests on 61 crystals, our DFT code and VASP agreed within 0.05 eV on a centre and 1 point on a share nine times in ten, but another choice of orbitals often changes a share by 10 to 60% of itself, and typically moves a centre by 0.1 eV, or by 0.3 for an early metal's d and 0.7 for a metal's p."}, "notes": ["Our DFT code projects the states on free atoms' orbitals, made orthogonal by Löwdin's method, and our own script averages over energy, so counts and shares are approximate.", "A shell's centre is the mean energy of the middle 80% of its filled states, over all its element's atoms, and its marks are the means around their 10% and 90% points. Its count includes its share of the bonds, so a formally empty shell has one too.", "What a shell has below the lowest energy that is counted, as in the 2s bands of N, O and F, is left out, so its count can be short.", "Energies are from the valence-band top, and states are counted down to −12 eV. A shell may have gaps between its marks, so its centre is a mean and needn't be a level. Weight in a distant band can pull a mark far out, and the centre too.", "The shares of the highest filled and the lowest empty state are means over any states that are degenerate with them. Those within 0.3 eV can differ, since a flatter band nearby can outweigh that state.", "The rest of the states lies in shells that aren't named, such as most elements' outer s, or in no orbital, as between the atoms.", "The remaining notes are on the crystal's structure and ground state.", "In a crystal of molecules, the gap in r²SCAN+rVV10 was typically 35 to 45% narrower than by G₀W₀ in our tests."], "values": {"filled_shells": {"C 2p": {"electrons_per_atom": 2.6, "centre_eV": -4.75, "lower_mark_eV": -9.1, "upper_mark_eV": -0.8}, "H 1s": {"electrons_per_atom": 0.6, "centre_eV": -5.94, "lower_mark_eV": -9.7, "upper_mark_eV": -3.3}, "O 2p": {"electrons_per_atom": 4.4, "centre_eV": -3.66, "lower_mark_eV": -8.3, "upper_mark_eV": -1.1}, "N 2p": {"electrons_per_atom": 1.8, "centre_eV": -7.7, "lower_mark_eV": -8.5, "upper_mark_eV": -6.2}}, "shares_within_0.3_eV_of_the_valence_band_top_percent": {"C 2p": 65, "O 2p": 33, "N 2p": 1, "the rest": 1}, "shares_within_0.3_eV_of_the_conduction_band_bottom_percent": {"O 2p": 45, "N 2p": 28, "C 2p": 25, "the rest": 3}, "shares_of_the_highest_filled_state_percent": {"C 2p": 69, "O 2p": 30, "the rest": 1}, "shares_of_the_lowest_empty_state_percent": {"O 2p": 44, "N 2p": 27, "C 2p": 26, "the rest": 3}}, "structure": {"cell": {"a": 4.954, "b": 6.158, "c": 22.24}, "sites": [["C", "4a", 0.0391, 0.1658, 0.3842], ["C", "4a", 0.0332, 0.8652, 0.0914], ["C", "4a", 0.1002, 0.1027, 0.6629], ["C", "4a", 0.11, 0.5868, 0.1633], ["C", "4a", 0.17, 0.2996, 0.687], ["C", "4a", 0.2446, 0.0154, 0.6141], ["H", "4a", 0.0694, 0.5109, 0.82], ["H", "4a", 0.0575, 0.3672, 0.7241], ["H", "4a", 0.2075, 0.0757, 0.4024], ["H", "4a", 0.2688, 0.7921, 0.5565], ["O", "4a", 0.0525, 0.6199, 0.4817], ["O", "4a", 0.1627, 0.8267, 0.5928], ["O", "4a", 0.1703, 0.7906, 0.3288], ["O", "4a", 0.1762, 0.3085, 0.2304], ["O", "4a", 0.1743, 0.6524, 0.9737], ["N", "4a", 0.0337, 0.382, 0.1901], ["N", "4a", 0.1256, 0.4474, 0.4575]], "relaxed_in": "r²SCAN+rVV10", "starting_structure": "a measured one from the Crystallography Open Database"}, "ground_state": {"method": "r²SCAN+rVV10", "program": "our DFT code", "energy_above_hull_meV_per_atom": 557, "magnetic_order": "none"}, "notes_on_the_results": {"notes": ["The remaining notes are on the crystal's structure and ground state.", "Its volume ends 7% smaller than in the measured structure from which it began. The calculation leaves out thermal and zero-point expansion."]}, "run_times": {"this_property": ["Our DFT code, r²SCAN+rVV10 single point with density of states (68 atoms, 60 k-points, 297-point k-mesh for the density of states): 4.3 min on 16 vCPUs (Intel Xeon)."]}}